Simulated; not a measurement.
{"formula": "Ca3NS", "space_group": "C2/c", "property": "Bader charges", "method": {"name": "r²SCAN, with Bader's analysis of the density", "program": "our DFT code", "known_error": "In our tests on over 100 crystals, our DFT code's and VASP's mean charges of an element differed by 0.01 e in the median, and by about 0.3 e at most, in perchlorates, where our DFT code's match a calculation with all the electrons."}, "notes": ["Sites are numbered by element in the order of the structure's list, and are given only where an element's atoms differ by 0.05 e or more.", "A range is over the atoms of one site, which the magnetic order or its distortion makes unlike.", "A Bader charge is not an oxidation state: in a salt it's usually smaller, and in an alloy it also counts how the atoms share the space.", "Our own script averages the atoms' charges, and gives any maximum of the density on a bond between two like atoms of a non-metal or metalloid to those atoms.", "The remaining notes are on the crystal's structure and ground state.", "r²SCAN can choose the wrong magnetic order, or give one to a crystal that really has none."], "caution": "The crystal's structure or ground state is in some doubt; see the notes after the results.", "values": {"mean_charges_e": {"Ca": 1.32, "N": -2.09, "S": -1.57}, "charges_of_unlike_sites_e": {"Ca1": 1.44, "Ca2": 1.39, "Ca3": {"from": 1.1, "to": 1.17}}, "mean_basin_volumes_Å3": {"Ca": 17.3, "N": 23.5, "S": 33.7}, "electrons_outside_the_atoms_per_formula_unit": 0.3}, "structure": {"cell": {"a": 12.832, "b": 11.169, "c": 6.576, "beta": 98.31}, "sites": [["Ca", "8f", 0.136, 0.0714, 0.137], ["Ca", "8f", 0.1422, 0.2465, 0.5954], ["Ca", "8f", 0.1477, 0.4382, 0.1748], ["N", "8f", 0.2496, 0.4182, 0.5094], ["S", "4e", 0, 0.2634, 0.25], ["S", "4e", 0, 0.9023, 0.25]], "relaxed_in": "r²SCAN", "starting_structure": "a calculated one from the Alexandria database"}, "ground_state": {"method": "r²SCAN", "program": "our DFT code", "energy_above_hull_meV_per_atom": 81, "magnetic_order": "ferromagnetic", "kind_of_order_is_decided_in_this_method": false}, "notes_on_the_results": {"notes": ["The density has maxima away from the nuclei, whose 0.30 electrons per formula unit belong to no atom.", "The basins leave out 6% of the cell, where the density is under 0.001 electrons per bohr³ or belongs to no atom.", "The remaining notes are on the crystal's structure and ground state.", "The magnetic order is undecided, since a rougher run with opposed spins, which are slight within the atomic spheres, ended near or below parallel spins and wasn't followed up.", "In r²SCAN, a gap as narrow as this crystal's is often half the real one, or less."]}, "run_times": {"this_property": ["Our DFT code, r²SCAN single point with Bader charges (20 atoms, 90 k-points, spin-polarised): 52 s on 16 vCPUs (AMD EPYC)."]}}